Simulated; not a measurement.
{"title": "Sc dissolved in Ta₂N", "series": ["Guests in Ta₂N, on the Ta site", "Sc in conducting nitrides, on a metal's site"], "method": "Plane-wave PAW DFT in our DFT code, in a neutral periodic cell of the ideal crystal, of fixed size, at 0 K, with no zero-point energy or spin–orbit coupling. The learned potential PET-OMat-S 1.0 proposed starting structures, and gives none of the values. r²SCAN relaxed them with quicker settings: a 2×2×2 k-mesh, a smearing of 0.2 eV, coarser grids, larger cores for a host's late metals, and plane waves that fade out around 390 eV. r²SCAN's energies are single points at those structures, on a 6×6×6 mesh (interpolated from a coarser one) with that cutoff at 510 eV and a search for lower electronic and magnetic states, and are extrapolated from a smearing of 0.1 eV to none. PBEsol, RPBE and optB86b-vdW gave single points on the coarse mesh, with spin only where r²SCAN has moments and with those structures stretched to each one's own lattice, and take r²SCAN's correction for the mesh. Tantalum has 13 valence electrons.", "definitions": "A solution energy is that of putting one guest atom in the crystal, and is positive where that costs energy. The guest comes from hexagonal close-packed Sc. A removed host atom goes to a reservoir at either of two limits. Each is where the host meets that pure element (body-centred cubic Ta; N₂ gas) or, if that comes first, where the other element's vacancies cost nothing. Each method has its own limits, which are named as in r²SCAN. These are outer bounds, which ignore antisites, the host's other compounds and any that the guest would form. A relaxation volume is by how much the defect would swell the crystal at a fixed shape (which the bulk modulus also assumes), from the cell's pressure. The strain energy is roughly what that swelling would take off the solution energy, and hasn't been taken off. A route's highest saddle includes the making of any vacancy, and so is its activation energy in equilibrium, along its easiest direction. Routes and sites that aren't listed aren't compared, and may be lower.", "known_errors": "These solution energies haven't been checked against measurements. In compounds, activation energies were on average 51% off the measured ones, and 9 of 10 were too high. That misses our mark for the values. In tests, a final mesh 1.6 times as dense moved 9 solution energies by 0.03 eV on average (0.9% of their size, and 0.06 eV at most). Cells of twice the size moved 15 solution energies by 0.05 eV on average (1.4% of their size, and 0.19 eV at most). VASP in our DFT code's place moved 9 solution energies by 0.01 eV on average (0.3% of their size, and 0.03 eV at most).", "host": {"name": "Ta₂N", "structure": "ε-Fe₂N type, a hexagonal metal with half its octahedral holes filled", "space_group": "P-31m (162)", "r²SCAN lattice constants, Å": [5.29, 5.29, 4.931], "r²SCAN bulk modulus, GPa": 298, "supercell": "108 sites, at least 11.67 Å from their images", "formation energy, eV per atom": {"r²SCAN": -1.03, "PBEsol": -1.06, "RPBE": -0.78, "optB86b-vdW": -1.03}, "r²SCAN mean Bader charges, e": {"Ta": 0.93, "N": -1.86}, "r²SCAN chemical potentials, in eV from the pure elements'": {"Ta-rich": {"Ta": 0.0, "N": -3.09}, "N-rich": {"Ta": -1.54, "N": 0.0}}}, "sites": {"on the Ta site": {"solution energy, eV": {"against pure Ta": {"r²SCAN": -0.9, "PBEsol": -0.81, "RPBE": -0.77, "optB86b-vdW": -0.88}, "Ta-rich": {"r²SCAN": -0.9, "PBEsol": -0.81, "RPBE": -0.77, "optB86b-vdW": -0.88}, "N-rich": {"r²SCAN": -2.44, "PBEsol": -2.4, "RPBE": -1.95, "optB86b-vdW": -2.42}}, "agreement": "r²SCAN, PBEsol, RPBE and optB86b-vdW put its value against pure Ta from -0.90 to -0.77 eV, a spread of 14% of r²SCAN's value.", "in r²SCAN": {"guest's nearest atoms' distances, Å": {"N": [2.19, 2.19, 2.19]}, "guest's Bader charge, e": 1.5, "guest's Bader volume, Å³": 9.6, "guest's moment, μB": 0.0, "relaxation volume, Å³": 1.4, "those distances in the perfect crystal, Å": {"N": [2.14, 2.16, 2.16]}, "guest's distance from the site, Å": 0.01, "largest move of a host atom, Å": 0.04, "strain energy of the fixed cell, eV": 0.0, "atoms around the guest (x y z from it, Å)": "N -0.88 1.56 -1.26; N -0.88 -1.56 -1.26; N 1.80 0.00 1.24; Ta 0.90 1.52 2.43; Ta 0.90 -1.52 2.43; Ta -1.76 0.00 -2.47; Ta -1.78 0.00 2.47; Ta -2.63 -1.54 0.01; Ta -2.63 1.54 0.01; Ta 2.66 1.54 0.02; Ta 2.66 -1.54 0.02; Ta 0.01 3.08 -0.02; Ta 0.01 -3.08 -0.02; Ta 0.88 1.55 -2.52; Ta 0.88 -1.55 -2.52"}}}, "compared": {"Ta-rich": {"each route's highest saddle over the guest on its lowest site, eV": {"by Ta vacancies": {"r²SCAN": 6.3, "PBEsol": 6.53, "RPBE": 5.79, "optB86b-vdW": 6.31}}}, "N-rich": {"each route's highest saddle over the guest on its lowest site, eV": {"by Ta vacancies": {"r²SCAN": 4.76, "PBEsol": 4.95, "RPBE": 4.62, "optB86b-vdW": 4.76}}}}, "run_times": ["r²SCAN relaxation of the perfect supercell, in our DFT code (108 atoms): 62 s on 16 vCPUs (AMD EPYC).", "r²SCAN single points at the full cutoff, on the fine mesh with a search for lower electronic states, and on the coarse mesh, in our DFT code (108 atoms): 356 s on 32 vCPUs (AMD EPYC).", "single points in PBEsol, RPBE, optB86b-vdW, in our DFT code (108 atoms): 112 s on 8 vCPUs (AMD EPYC).", "relaxations of a reference crystal or molecule in each functional, in our DFT code, 8 runs (1 to 9 atoms): 5 to 60 s each on 8 vCPUs (AMD EPYC).", "a search for single sites' forms with the learned potential PET-OMat-S 1.0, which only proposes structures (108 atoms): 76 s on 4 vCPUs (AMD EPYC).", "r²SCAN relaxations of one site, in our DFT code (108 atoms): 77 s on 8 vCPUs (AMD EPYC 9755).", "r²SCAN single points at the full cutoff, on the fine mesh with a search for lower electronic states, and on the coarse mesh, in our DFT code (108 atoms): 34 s on one H100.", "single points in PBEsol, RPBE, optB86b-vdW, in our DFT code (108 atoms): 10 s on one H100."]}